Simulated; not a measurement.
{"material": "amorphous N₃₈Si₃₆B₂₆ at 2.853 g/cm³", "family": "covalent amorphous films", "design": {"base": "B", "second": "Si", "second_percent": 36, "third": "N", "third_percent": 38, "fourth": null, "fourth_percent": 0, "packing": 100}, "nominal_atomic_percent": {"B": 26.0, "N": 38.0, "Si": 36.0}, "method": "One cell of this glass, which learned potentials quenched from the melt and DFT then relaxed. One cell's values scatter about the glass's. Springs hindered gas molecules from forming while it was hot, and where there is Si they also hinder any O from bonding to C or H. The density is an input. So fast a quench leaves far more dangling bonds than a real film has, and the composition may really crystallise or unmix. VASP then calculated the cells in r²SCAN+rVV10 at one k-point, without spin. A cell counts as relaxed if no force is over 0.15 eV/Å. A learned potential proposes how the ions follow a strain or a field, and directions in which it slides are pinned. That can leave one cell's modulus a fifth too high. The moduli are Voigt's averages, an upper bound. Neighbours are counted within 0.4 Å of the sum of their covalent radii but not across four-membered rings, and their means are over the atoms other than hydrogen. The mean bond length averages each kind of bond's median, and leaves out bonds to hydrogen. The formation energy is from the elements' crystals and molecules, whose runs had their own cutoff and k-meshes, with no correction. The electrons' responses are plain r²SCAN's. The spectrum is of independent electrons on a finer mesh, with the empty bands raised by HSE06's shift. The index is at 633 nm, from ε∞ in a finite field, with that spectrum's dispersion. A defect's absorption can pull a cell's index below √ε∞.", "check_against_measurements": {"summary": "Against measurements on deposited films, at their measured densities, this method's mean error, and its root-mean-square error in a change, were: Young's modulus 15% high and 31% (9 cases, and 4 with no value); index 31% high and 76% (10 cases, and 7 with no value); dielectric constant κ 4% low and 23% (13 cases, and 1 with no value). Over amorphous materials of all sorts, they were 1% high and 2% for 50 bond lengths, and 1% high and 13% for 53 coordination numbers. The index did no better than predicting no change. No formation energy or thermal conductivity was compared.", "properties": {"Young's modulus": {"bar": "missed, with an error in a change of 31%, against a bar of 22% and 143% for predicting no change", "least_change_taken_as_resolved": "37%"}, "dielectric constant κ": {"bar": "missed, with an error in a change of 23%, against a bar of 15% and 40% for predicting no change", "least_change_taken_as_resolved": "27%"}, "mean bond length": {"bar": "missed, with an error in a change of 2.7% among films, against a bar of 2% and 22% for predicting no change", "least_change_taken_as_resolved": "4%"}, "mean coordination number": {"bar": "missed, with an error in a change of 13% (15% among films), against a bar of 10% and 69% for predicting no change", "least_change_taken_as_resolved": "17%"}}, "failed": {"refractive index": "an error in a change of 76%, against a bar of 3.5% and 18% for predicting no change"}}, "atoms_in_the_cell": {"B": 26, "N": 38, "Si": 36}, "density_g_per_cm3": 2.853, "youngs_modulus_gpa": 198.779, "mean_coordination": 3.56, "mean_bond_length_angstrom": 1.787, "formation_energy_ev_per_atom": -0.53, "pressure_gpa": 8.514, "bulk_modulus_gpa": 178.183, "shear_modulus_gpa": 75.635, "failures": [], "structure_from_the_learned_potential": {"cubic_cell_side_angstrom": 10.202, "positions_angstrom": {"B": [[7.673, 2.173, 1.494], [6.014, 1.149, 0.099], [8.714, 3.176, 6.197], [4.835, 1.034, 1.329], [5.126, 9.054, 5.99], [8.926, 0.901, 3.203], [9.401, 9.674, 2.409], [7.723, 3.822, 1.411], [4.615, 6.438, 8.139], [3.509, 9.209, 2.171], [8.057, 9.061, 4.245], [6.568, 0.66, 3.513], [8.585, 1.174, 9.77], [8.687, 10.087, 7.539], [6.757, 8.72, 6.272], [3.034, 0.111, 7.222], [1.771, 8.251, 9.932], [8.03, 6.702, 5.381], [1.318, 8.923, 1.24], [5.989, 8.902, 2.354], [1.018, 6.632, 5.674], [2.717, 8.363, 5.672], [7.586, 7.741, 0.992], [0.798, 5.538, 1.528], [4.788, 1.101, 5.395], [9.948, 0.332, 5.479]], "N": [[4.811, 1.917, 2.505], [3.758, 0.056, 1.183], [6.515, 8.694, 0.995], [3.562, 1.557, 4.85], [2.158, 8.823, 2.421], [0.801, 1.187, 5.048], [6.763, 4.209, 2.451], [7.66, 6.744, 2.037], [0.482, 6.988, 6.915], [8.673, 0.334, 4.656], [6.063, 2.378, 7.727], [0.012, 9.5, 1.196], [8.596, 7.703, 10.181], [0.47, 6.629, 2.478], [6.721, 9.461, 3.462], [1.116, 5.252, 5.159], [0.741, 8.71, 8.981], [8.675, 10.166, 8.962], [3.08, 0.399, 8.668], [2.909, 3.813, 3.294], [8.84, 5.992, 4.421], [9.1, 8.595, 3.281], [1.822, 1.588, 2.472], [10.07, 3.539, 3.403], [7.728, 8.106, 5.355], [7.434, 1.667, 2.842], [7.382, 0.148, 6.87], [4.118, 8.267, 5.317], [4.634, 8.513, 2.689], [6.11, 1.429, 4.766], [1.557, 7.791, 4.949], [3.067, 6.417, 3.476], [3.924, 4.838, 5.586], [5.701, 6.209, 3.986], [7.444, 1.351, 0.346], [9.864, 9.81, 6.744], [2.411, 9.003, 6.882], [4.688, 0.183, 6.614]], "Si": [[2.497, 4.448, 1.684], [6.244, 7.576, 7.94], [6.27, 5.82, 2.426], [6.993, 5.528, 6.633], [1.296, 6.09, 9.91], [2.678, 5.006, 4.429], [1.721, 7.44, 3.287], [5.268, 4.97, 9.423], [7.547, 4.531, 9.769], [3.602, 5.111, 7.231], [7.379, 3.556, 7.672], [9.723, 4.496, 4.785], [5.805, 9.184, 9.646], [8.128, 6.574, 8.952], [3.51, 9.457, 9.849], [9.725, 4.019, 1.715], [5.14, 2.714, 9.227], [1.808, 2.377, 0.878], [5.546, 4.769, 4.982], [3.386, 6.98, 9.592], [2.971, 2.044, 9.152], [10.01, 2.586, 9.938], [7.705, 1.451, 5.657], [0.812, 8.653, 7.32], [10.045, 3.549, 7.756], [9.09, 6.91, 2.989], [0.399, 1.893, 3.45], [6.085, 2.966, 3.439], [10.109, 5.855, 8.09], [4.309, 5.782, 1.117], [3.264, 2.161, 3.271], [9.579, 9.039, 9.881], [2.113, 3.368, 7.495], [5.982, 0.657, 7.836], [4.443, 7.323, 3.922], [2.242, 1.536, 6.022]]}}, "structure_relaxed_by_dft": {"cubic_cell_side_angstrom": 10.202, "positions_angstrom": {"B": [[7.572, 2.1, 1.388], [5.874, 1.057, 10.059], [8.581, 3.4, 6.171], [4.785, 1.035, 1.217], [5.133, 9.059, 5.963], [8.875, 0.934, 3.171], [9.401, 9.71, 2.435], [7.814, 3.726, 1.375], [4.623, 6.351, 8.191], [3.516, 9.211, 2.186], [8.03, 9.08, 4.279], [6.607, 0.618, 3.549], [8.491, 1.151, 9.776], [8.715, 10.198, 7.578], [6.614, 8.381, 6.225], [3.052, 0.102, 7.218], [1.773, 8.201, 9.969], [8.136, 6.705, 5.406], [1.327, 8.923, 1.266], [5.998, 8.867, 2.362], [1.032, 6.65, 5.676], [2.72, 8.38, 5.662], [7.618, 7.744, 1.006], [0.857, 5.565, 1.556], [4.811, 1.108, 5.387], [9.932, 0.32, 5.477]], "N": [[4.812, 1.958, 2.384], [3.735, 0.051, 1.186], [6.536, 8.678, 1.007], [3.585, 1.515, 4.809], [2.173, 8.839, 2.449], [0.801, 1.158, 5.032], [6.969, 4.196, 2.53], [7.706, 6.749, 2.047], [0.49, 7.01, 6.909], [8.646, 0.389, 4.682], [5.775, 2.551, 7.589], [0.028, 9.524, 1.234], [8.635, 7.705, 0.007], [0.505, 6.674, 2.482], [6.685, 9.423, 3.51], [1.152, 5.258, 5.186], [0.765, 8.705, 8.987], [8.755, 10.175, 8.999], [3.033, 0.384, 8.674], [2.929, 3.802, 3.311], [8.917, 6.045, 4.409], [9.113, 8.64, 3.334], [1.795, 1.61, 2.469], [10.099, 3.554, 3.429], [7.742, 8.085, 5.413], [7.401, 1.606, 2.773], [7.491, 0.566, 7.044], [4.115, 8.309, 5.285], [4.641, 8.482, 2.653], [6.128, 1.453, 4.749], [1.585, 7.78, 4.952], [3.111, 6.407, 3.488], [3.961, 4.822, 5.589], [5.758, 6.217, 4.031], [7.282, 1.346, 0.208], [9.853, 9.826, 6.745], [2.431, 8.997, 6.881], [4.724, 0.183, 6.628]], "Si": [[2.541, 4.503, 1.714], [6.271, 7.473, 7.994], [6.364, 5.794, 2.484], [7.252, 5.178, 6.358], [1.339, 6.066, 9.924], [2.706, 4.998, 4.438], [1.763, 7.447, 3.295], [5.265, 4.918, 9.512], [7.523, 4.579, 9.828], [3.605, 5.076, 7.225], [7.178, 3.577, 7.836], [9.77, 4.553, 4.777], [5.747, 9.074, 9.688], [8.182, 6.586, 8.974], [3.449, 9.42, 9.862], [9.86, 4.046, 1.749], [4.93, 2.706, 9.209], [1.729, 2.446, 0.928], [5.543, 4.7, 4.906], [3.418, 6.884, 9.653], [2.769, 2.017, 9.122], [9.882, 2.596, 9.949], [7.718, 1.576, 5.652], [0.817, 8.68, 7.329], [9.986, 3.609, 7.76], [9.14, 6.981, 2.986], [0.368, 1.872, 3.466], [6.104, 2.922, 3.351], [10.152, 5.906, 8.116], [4.388, 5.765, 1.213], [3.289, 2.156, 3.23], [9.624, 9.04, 9.911], [2.036, 3.349, 7.38], [5.978, 0.832, 7.827], [4.482, 7.329, 3.924], [2.252, 1.498, 5.972]]}}, "run_times": ["melt and quenches on learned NEPs in LAMMPS, and an anneal on PET-MAD-S 1.6, 6 runs (100 atoms): 4,914 to 6,397 s each on 4 vCPUs (AMD EPYC).", "r²SCAN+rVV10 relaxation in VASP, 5 runs (100 atoms): 388 to 566 s each on 16 vCPUs (AMD EPYC).", "r²SCAN response to a field in VASP, 3 runs (100 atoms): 1,248 to 1,553 s each on 16 vCPUs (AMD EPYC).", "r²SCAN+rVV10 force constants in VASP, 3 runs (100 atoms): 287 to 764 s each on 16 vCPUs (AMD EPYC, Intel Xeon).", "r²SCAN+rVV10 elastic constants in VASP, 5 runs (100 atoms): 495 to 955 s each on 16 vCPUs (AMD EPYC, Intel Xeon).", "HSE06 levels in VASP, 3 runs (100 atoms): 105 to 119 s each on 16 vCPUs (AMD EPYC).", "r²SCAN optical spectrum in VASP, 3 runs (100 atoms): 202 to 472 s each on 16 vCPUs (AMD EPYC, Intel Xeon)."]}